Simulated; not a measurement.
{"formula": "CaZn2N2", "space_group": "P-3m1", "property": "an insulator's gap by GW with its levels iterated, and r²SCAN's screening held", "method": {"name": "evGW₀, starting from the crystal as relaxed in r²SCAN", "program": "VASP 6.6.1; our DFT code", "as_run": ["evGW₀, by VASP on top of our DFT code's G₀W₀, on the structure that r²SCAN relaxed in our DFT code, without spin–orbit coupling or phonons. The levels in G are iterated, while the orbitals and the screening stay r²SCAN's. G₀W₀'s gap includes the effect of the self-energy's off-diagonal terms."], "by_quantity": ["band gap, least direct gap: evGW₀"], "in_general": "The quasiparticle levels are put back into the Green's function until they reproduce themselves, while the orbitals and the screening stay r²SCAN's. That suits s and p semiconductors, and fails where r²SCAN's bands are poor. Spin–orbit coupling and phonons are left out. On nine simple solids it missed measured gaps, with phonons' effect removed, by 0.1 eV on average and 0.4 at worst. Those tests extrapolated the basis, where this calculation takes our DFT code's correction for it, and their errors needn't hold where compact d or f levels form a band edge. None of these tests had the self-energy's off-diagonal terms. Our DFT code calculates the first step and VASP the further cycles. Our own scripts extrapolate the first step in k-points, apply our DFT code's correction for the incomplete basis and the effect of its off-diagonal terms, add the cycles' change, and interpolate onto denser bands."}, "caution": "Some of these results are doubtful; see the notes after them.", "structure": {"cell": {"a": 3.44, "c": 5.977}, "sites": [["Ca", "1a", 0, 0, 0], ["Zn", "2d", "1/3", "2/3", 0.3617], ["N", "2d", "1/3", "2/3", 0.7387]], "relaxed_in": "r²SCAN", "starting_structure": "a calculated one from the Materials Project"}, "values": {"band_gap_by_evGW₀_in_eV": 2.18, "least_direct_gap_by_evGW₀_in_eV": 2.18}, "notes_on_the_results": {"notes": ["evGW₀, by VASP on top of our DFT code's G₀W₀, on the structure that r²SCAN relaxed in our DFT code, without spin–orbit coupling or phonons. The levels in G are iterated, while the orbitals and the screening stay r²SCAN's. G₀W₀'s gap includes the effect of the self-energy's off-diagonal terms.", "Band gap by evGW₀: 2.18 eV, direct, at Γ.", "Between the two edge states r²SCAN gives a gap of 1.13 eV, one step of GW from it gives 2.04 and evGW₀ gives 2.18.", "One step keeps only the share Z of the correction, 0.76 at the top and 0.80 at the bottom.", "Convergence: the first step is our DFT code's, extrapolated in its k-mesh, and with that program's own correction for its incomplete basis, which VASP's cycles lack. The first step also has the self-energy's off-diagonal terms, which let the bands mix and change its gap by −0.06 eV. The cycles lack those too. What the cycles add to it is VASP's, on 48 k-points with the screening cut off at 100 eV. The numerical error is about ±0.27 eV, its largest part from the first step. That error's share from the basis isn't measured for this crystal, but is taken as 40% of G₀W₀'s correction for it, and at least 0.25 eV, with more for the cycles.", "The compact d levels of Zn converge very slowly with the basis in GW, so where they form a band edge, the gap rests on our DFT code's correction for that basis, and may be off by a few tenths of an eV. But its accuracy isn't established for Zn, where the error may be larger. Where r²SCAN mixes Zn's filled 3d levels into the valence top, the off-diagonal terms can undo part of that and raise the top, though no second code has checked by how much. The weights Z, the gaps between the same states and any remark on the bands' order are for the states before they mix.", "The self-energy's off-diagonal terms, which G₀W₀ usually leaves out, are included here. They change its band gap by −0.06 eV, and that figure may be off by an amount that isn't measured for this crystal."], "on_the_method": {"caveats": ["The compact d levels of Zn converge very slowly with the basis in GW, so where they form a band edge, the gap rests on our DFT code's correction for that basis, and may be off by a few tenths of an eV. But its accuracy isn't established for Zn, where the error may be larger.", "The self-energy's off-diagonal terms, which G₀W₀ usually leaves out, are included here. They change its band gap by −0.06 eV, and that figure may be off by an amount that isn't measured for this crystal.", "The numerical error is about ±0.27 eV, its largest part from the first step. That error's share from the basis isn't measured for this crystal, but is taken as 40% of G₀W₀'s correction for it, and at least 0.25 eV, with more for the cycles."], "uncertainty_of_the_calculation": {"band gap": "0.27 eV"}}}, "run_times": {"this_calculation": ["Our DFT code, G₀W₀@r²SCAN quasiparticle energies with their ground state (5 atoms, 144 k-points, 161 bands, 100 eV screening cutoff): 8 s on 4 vCPUs (AMD EPYC).", "Our DFT code, G₀W₀@r²SCAN quasiparticle energies with their ground state (5 atoms, 288 k-points, 161 bands, 100 eV screening cutoff): 9 s on 16 vCPUs (AMD EPYC).", "Our DFT code, G₀W₀@r²SCAN quasiparticle energies without the basis correction, with their ground state (5 atoms, 288 k-points, 161 bands, 100 eV screening cutoff): 3.7 min on 4 vCPUs (Intel Xeon).", "Our DFT code, G₀W₀@r²SCAN quasiparticle energies with the basis correction, with their ground state (5 atoms, 288 k-points, 115 bands, 100 eV screening cutoff): 4.4 min on 4 vCPUs (Intel Xeon).", "Our DFT code, G₀W₀@r²SCAN quasiparticle energies with the basis correction and off-diagonal terms, with their ground state (5 atoms, 288 k-points, 115 bands, 100 eV screening cutoff): 64 s on 4 vCPUs (Intel Xeon).", "Our DFT code, r²SCAN single point with band energies, 2 runs (5 atoms, 196 k-points): 3 s (bands at 51 k-points) and 5 s (bands at 5 k-points) on 4 vCPUs."]}}